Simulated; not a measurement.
{"formula": "La3YCu2", "space_group": "Pmc2_1", "property": "electric field gradients and quadrupole couplings", "method": {"name": "r²SCAN", "program": "dft", "known_error": "In our tests on 74 crystals, 83 quadrupole couplings of various elements lay typically 10% from the measured ones, and within 25% four times in five, though small ones can be far off."}, "notes": ["The gradients are for atoms at rest. Vzz is the tensor's principal value of largest size. A coupling is the size of eQVzz/h, for the isotope's tabulated quadrupole moment Q (Stone, IAEA, INDC(NDS)-0833, 2021). A site's number counts its element's sites in the structure's order.", "At La1, La2, La3 and Y, a coarser mesh of k-points may change the gradient by up to a quarter, or by 0.04 × 10²¹ V/m² where it is small."], "caution": "Some of these results are doubtful; see the notes after them.", "structure": {"cell": {"a": 5.062, "b": 9.162, "c": 7.096}, "sites": [["La", "2a", 0, 0.0856, 0], ["La", "2a", 0, 0.3427, 0.3613], ["La", "2b", 0.5, 0.1577, 0.6425], ["Y", "2b", 0.5, 0.4234, 0.0087], ["Cu", "2a", 0, 0.3549, 0.7745], ["Cu", "2b", 0.5, 0.16, 0.234]], "relaxed_in": "r²SCAN", "starting_structure": "a calculated one from the Alexandria database"}, "values": {"sites": {"La1": {"Vzz_1e21_V_per_m2": 2.69, "asymmetry": 0.46, "isotope": "139La", "quadrupole_coupling_size_MHz": 13.4, "highest_NQR_line_MHz": 2.81}, "La2": {"Vzz_1e21_V_per_m2": -4.17, "asymmetry": 0.43, "isotope": "139La", "quadrupole_coupling_size_MHz": 20.8, "highest_NQR_line_MHz": 4.37}, "La3": {"Vzz_1e21_V_per_m2": 8.17, "asymmetry": 0.96, "isotope": "139La", "quadrupole_coupling_size_MHz": 40.7, "highest_NQR_line_MHz": 7.84}, "Y": {"Vzz_1e21_V_per_m2": -2.67, "asymmetry": 0.13}, "Cu1": {"Vzz_1e21_V_per_m2": -4.18, "asymmetry": 0.98, "isotope": "63Cu", "quadrupole_coupling_size_MHz": 22.2, "highest_NQR_line_MHz": 12.8}, "Cu2": {"Vzz_1e21_V_per_m2": -1.37, "asymmetry": 0.8, "Vzz_axis": "along a", "isotope": "63Cu", "quadrupole_coupling_size_MHz": 7.27, "highest_NQR_line_MHz": 4.01}}}, "ground_state": {"method": "r²SCAN", "program": "dft", "energy_above_hull_meV_per_atom": 23, "magnetic_order": "none"}, "notes_on_the_results": {"notes": ["By Löwdin's projections, Cu1's d orbitals hold 9.65 electrons, and dxy + dx²−y² − (dxz + dyz)/2 − dz² is 0.00, with z along the axis of Vzz; Cu2's d orbitals hold 9.65 electrons, and dxy + dx²−y² − (dxz + dyz)/2 − dz² is 0.00, with z along the axis of Vzz. These counts move charge from anions to cations, so they compare only between sites with like neighbours, and to about 0.03 electron. A positive imbalance makes Vzz more positive, but uneven p orbitals, which aren't counted, often outweigh it.", "Where the asymmetry is near 1, Vzz's sign and axis say little."]}, "run_times": {"this_property": ["r²SCAN single point with electric field gradients, 2 runs (12 atoms): 39 s (280 k-points) and 45 s (540 k-points) on 16 vCPUs (Intel Xeon).", "r²SCAN single point (12 atoms, 280 k-points): 34 s on 16 vCPUs (Intel Xeon).", "Together these used 31 vCPU-minutes."]}}